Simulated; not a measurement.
{"material": "amorphous Nb₀.₉Ti₀.₁O₂.₄₅ on GaAs", "family": "amorphous insulators on silicon, germanium and other cubic channels", "design": {"channel": "GaAs", "host": "Nb", "guest": "Ti", "share": 0.1, "nitrogen": 0}, "what": "one cell of amorphous Nb₀.₉Ti₀.₁O₂.₄₅", "formula": "Nb26Ti3O71", "method": "Quenched from the melt with the learned potential PET-MAD, which also gave the vibrations, and relaxed with its cell in r²SCAN (our DFT code). The gap with vibrations is from one snapshot, so its difference from the gap at rest is noisy. A gap is at Γ. It passes over one filled level for every 20 anions, and up to as many empty ones that are spread over fewer than ten atoms. The number of empty levels that are passed over is 0 in r²SCAN, 0 in HSE06, and in dielectric-dependent PBE0 0 at rest and 1 in the snapshot. So those four gaps may not all end on the same level. With no empty level passed over in each, and the same filled ones, the gaps would be 3.55, 4.61, 5.51 and 5.18 eV. Our DFT code is version 0.2.0, and VASP is version 6.6.1, in our patched build r10. PET-MAD gives forces in two ways, as the gradient of its energy and by a quicker direct prediction, which needn't agree with it. This cell was quenched with the gradient, and the glasses in the method's own check against measurements with the direct forces. The optical permittivity is from r²SCAN in VASP.", "check_against_measurements": {"summary": "This method failed its check, against internal photoemission from one group on 12 channels and photoemission from seven groups on silicon. Between channels, a change in the insulator's conduction edge over the channel's valence edge was 0.68 eV off (root mean square), where 0.5 was allowed and predicting no change gives 0.70. A change of insulator was 0.69 eV off for electrons, against 0.64, and 0.87 for holes, against 0.92. Without silica, both were about twice as far off as predicting no change. Against internal photoemission, the conduction edges of insulators other than silica lay 0.5 eV too low on silicon, on average, and 0.5 eV too high on germanium. Barriers for holes were 0.7 eV too high on average, and Al₂O₃'s and HfO₂'s on silicon 0.9 to 2.3 eV too high. Nine of the alloy channels weren't compared, SiGe among them. The channel's gap, which the barrier for electrons subtracts, is unchecked, as are the density, the permittivity and the bonds.", "properties": {}}, "caveats": ["By our own rule, a cell is partly crystallised if its cations' strongest Bragg peak is over half a perfect crystal's. Glassy ones have 0.15 to 0.4 of it, and some lie between.", "The hybrid's gaps of these glasses can miss those of real films by about 2 eV either way. Silica's is 9.9 eV against a measured 8.9 (Afanas'ev and Stesmans, 2000)."], "quench_ps": 13.8, "partly_crystallised": false, "density_g_cm3": 3.511, "optical_permittivity_zz": 3.783, "gap_ev": {"r2scan": 3.548, "hse06": 4.614, "dielectric_dependent_pbe0": 5.508, "dielectric_dependent_pbe0_with_vibrations": 5.324}, "cations": {"Nb": {"anions_around": 5.077, "median_bond_angstrom": 1.919}, "Ti": {"anions_around": 5.0, "median_bond_angstrom": 1.88}}, "largest_force_left_ev_angstrom": 0.027, "structure_from_learned_potential": {"lattice_angstrom": [[12.094, 0.0, 0.0], [0.0, 12.094, 0.0], [0.0, 0.0, 12.094]], "sites_fractional": [["Nb", 0.1369, 0.3376, 0.1383], ["Nb", 0.2489, 0.0936, 0.2647], ["Nb", 0.8828, 0.2715, 0.4761], ["Ti", 0.3173, 0.3566, 0.9515], ["Ti", 0.9094, 0.6198, 0.4302], ["O", 0.0554, 0.9346, 0.5163], ["O", 0.4252, 0.1561, 0.6266], ["Nb", 0.3336, 0.2127, 0.5212], ["O", 0.7379, 0.3193, 0.4328], ["O", 0.4261, 0.4547, 0.896], ["O", 0.9223, 0.3157, 0.3202], ["O", 0.0385, 0.2877, 0.5156], ["O", 0.6986, 0.8574, 0.4533], ["Nb", 0.1651, 0.5558, 0.8104], ["O", 0.998, 0.7057, 0.5378], ["O", 0.1511, 0.6845, 0.7069], ["O", 0.5837, 0.4699, 0.4736], ["O", 0.8644, 0.0577, 0.809], ["O", 0.3406, 0.1238, 0.3858], ["O", 0.3383, 0.9802, 0.9507], ["O", 0.741, 0.8242, 0.2234], ["O", 0.5546, 0.9578, 0.0701], ["Nb", 0.0641, 0.0815, 0.502], ["O", 0.5945, 0.6794, 0.3417], ["Nb", 0.8855, 0.4169, 0.2152], ["O", 0.8443, 0.113, 0.0756], ["Nb", 0.0694, 0.6487, 0.0694], ["Nb", 0.3156, 0.8263, 0.3819], ["O", 0.2351, 0.2404, 0.2152], ["O", 0.428, 0.3421, 0.0816], ["O", 0.5383, 0.9397, 0.6189], ["O", 0.3665, 0.4922, 0.2633], ["O", 0.0423, 0.8832, 0.7305], ["O", 0.2465, 0.3401, 0.5542], ["O", 0.2064, 0.1174, 0.551], ["Ti", 0.8887, 0.8109, 0.2148], ["Nb", 0.1145, 0.4293, 0.5383], ["O", 0.9308, 0.7401, 0.3357], ["O", 0.2295, 0.8064, 0.5133], ["O", 0.2299, 0.4422, 0.0656], ["Nb", 0.6251, 0.6134, 0.4763], ["O", 0.5279, 0.6649, 0.8076], ["O", 0.5471, 0.8855, 0.8362], ["O", 0.3589, 0.2104, 0.9062], ["O", 0.5622, 0.2125, 0.2713], ["Nb", 0.4425, 0.6071, 0.9171], ["Nb", 0.2497, 0.113, 0.9535], ["Nb", 0.7559, 0.2241, 0.0288], ["O", 0.0079, 0.0103, 0.9591], ["O", 0.9043, 0.126, 0.4549], ["Nb", 0.101, 0.7889, 0.6052], ["O", 0.3085, 0.693, 0.3161], ["O", 0.9794, 0.4906, 0.4692], ["Nb", 0.5812, 0.0898, 0.6105], ["O", 0.2573, 0.928, 0.2847], ["O", 0.5511, 0.6932, 0.5859], ["O", 0.1873, 0.2554, 0.0018], ["O", 0.388, 0.0851, 0.1629], ["O", 0.6158, 0.1709, 0.0552], ["Nb", 0.2258, 0.5455, 0.3078], ["Nb", 0.4664, 0.8948, 0.9662], ["O", 0.0205, 0.2222, 0.1306], ["O", 0.9329, 0.717, 0.1021], ["O", 0.1146, 0.0956, 0.3474], ["O", 0.4393, 0.3117, 0.4472], ["O", 0.8384, 0.2725, 0.6344], ["Nb", 0.017, 0.0216, 0.7893], ["O", 0.7784, 0.6174, 0.5015], ["Nb", 0.5379, 0.0916, 0.1763], ["O", 0.0058, 0.4505, 0.1241], ["O", 0.4639, 0.8541, 0.3927], ["O", 0.3655, 0.8055, 0.7013], ["O", 0.1972, 0.5453, 0.4602], ["O", 0.1494, 0.4122, 0.2863], ["O", 0.7788, 0.2505, 0.8808], ["O", 0.0623, 0.5742, 0.9213], ["O", 0.5924, 0.4163, 0.2619], ["O", 0.2932, 0.6255, 0.8685], ["O", 0.4298, 0.7527, 0.0016], ["Nb", 0.5839, 0.3137, 0.3928], ["Nb", 0.506, 0.8022, 0.6994], ["Nb", 0.6246, 0.8444, 0.3335], ["O", 0.1706, 0.0603, 0.1017], ["O", 0.5942, 0.9944, 0.2805], ["O", 0.9598, 0.9485, 0.1929], ["O", 0.2275, 0.417, 0.8393], ["O", 0.1623, 0.0858, 0.8321], ["O", 0.6211, 0.1792, 0.7381], ["O", 0.1521, 0.757, 0.0335], ["Nb", 0.4796, 0.4546, 0.1645], ["Nb", 0.006, 0.0635, 0.0999], ["O", 0.5133, 0.5651, 0.0631], ["Nb", 0.7789, 0.1673, 0.7317], ["O", 0.7785, 0.3537, 0.1158], ["O", 0.7402, 0.0621, 0.6233], ["O", 0.0144, 0.1039, 0.6609], ["O", 0.1254, 0.6212, 0.2168], ["O", 0.5936, 0.1639, 0.4803], ["O", 0.8501, 0.5399, 0.2926], ["O", 0.0949, 0.478, 0.6784]]}, "structure_after_r2scan": {"lattice_angstrom": [[12.277, -0.179, 0.035], [-0.179, 11.711, 0.178], [0.035, 0.178, 12.16]], "sites_fractional": [["Nb", 0.1401, 0.3422, 0.136], ["Nb", 0.253, 0.0923, 0.2627], ["Nb", 0.8851, 0.2974, 0.4787], ["Ti", 0.3146, 0.3468, 0.9486], ["Ti", 0.911, 0.6126, 0.4358], ["O", 0.0435, 0.9378, 0.5211], ["O", 0.4267, 0.1529, 0.6257], ["Nb", 0.3308, 0.2089, 0.5236], ["O", 0.7453, 0.3289, 0.4254], ["O", 0.4262, 0.4479, 0.894], ["O", 0.9267, 0.3186, 0.3121], ["O", 0.0518, 0.2802, 0.5067], ["O", 0.6897, 0.8293, 0.4577], ["Nb", 0.1684, 0.5526, 0.8062], ["O", 0.0002, 0.6934, 0.5414], ["O", 0.1528, 0.6856, 0.7051], ["O", 0.5906, 0.4721, 0.4804], ["O", 0.8689, 0.0538, 0.8183], ["O", 0.3338, 0.1174, 0.3936], ["O", 0.3151, 0.973, 0.9664], ["O", 0.7431, 0.8067, 0.2309], ["O", 0.5344, 0.9519, 0.0785], ["Nb", 0.0558, 0.092, 0.4924], ["O", 0.5777, 0.6757, 0.344], ["Nb", 0.8902, 0.4218, 0.2096], ["O", 0.8518, 0.1115, 0.0659], ["Nb", 0.0677, 0.6594, 0.0548], ["Nb", 0.3206, 0.8351, 0.3929], ["O", 0.2384, 0.245, 0.2141], ["O", 0.4276, 0.3313, 0.0846], ["O", 0.5411, 0.9394, 0.6192], ["O", 0.3603, 0.4934, 0.2575], ["O", 0.0361, 0.8771, 0.7309], ["O", 0.255, 0.3507, 0.5463], ["O", 0.1989, 0.1239, 0.5535], ["Ti", 0.8883, 0.797, 0.217], ["Nb", 0.1202, 0.425, 0.5358], ["O", 0.9427, 0.7383, 0.34], ["O", 0.2278, 0.8224, 0.5205], ["O", 0.2396, 0.4408, 0.0597], ["Nb", 0.6269, 0.6243, 0.4812], ["O", 0.5345, 0.6676, 0.8178], ["O", 0.522, 0.8973, 0.8404], ["O", 0.3436, 0.1969, 0.911], ["O", 0.5664, 0.2133, 0.2757], ["Nb", 0.4409, 0.6037, 0.9193], ["Nb", 0.2226, 0.1013, 0.9497], ["Nb", 0.7615, 0.2244, 0.0228], ["O", 0.0374, 0.0482, 0.9549], ["O", 0.906, 0.1418, 0.4577], ["Nb", 0.0964, 0.7927, 0.6039], ["O", 0.3168, 0.6918, 0.343], ["O", 0.9584, 0.4634, 0.4836], ["Nb", 0.5828, 0.0953, 0.6191], ["O", 0.2535, 0.9204, 0.2869], ["O", 0.5543, 0.6894, 0.5962], ["O", 0.1747, 0.2511, 0.9995], ["O", 0.3932, 0.0829, 0.1816], ["O", 0.6218, 0.1676, 0.0556], ["Nb", 0.2261, 0.5558, 0.2971], ["Nb", 0.4462, 0.8952, 0.9727], ["O", 0.0219, 0.2211, 0.1446], ["O", 0.9297, 0.7002, 0.1059], ["O", 0.1157, 0.0928, 0.3472], ["O", 0.4422, 0.3083, 0.4414], ["O", 0.8443, 0.2792, 0.6335], ["Nb", 0.0202, 0.0224, 0.7834], ["O", 0.7806, 0.6192, 0.4987], ["Nb", 0.5439, 0.0937, 0.1805], ["O", 0.0136, 0.4559, 0.12], ["O", 0.468, 0.8705, 0.3871], ["O", 0.3674, 0.792, 0.6956], ["O", 0.1698, 0.5543, 0.445], ["O", 0.1471, 0.4179, 0.2809], ["O", 0.7837, 0.2539, 0.8766], ["O", 0.0679, 0.5717, 0.918], ["O", 0.589, 0.4239, 0.2633], ["O", 0.2955, 0.6218, 0.8636], ["O", 0.4121, 0.745, 0.0059], ["Nb", 0.5865, 0.3215, 0.3962], ["Nb", 0.5051, 0.8006, 0.7053], ["Nb", 0.6246, 0.8407, 0.3321], ["O", 0.1684, 0.0549, 0.1148], ["O", 0.6221, 0.9971, 0.2727], ["O", 0.955, 0.9399, 0.1865], ["O", 0.2295, 0.4086, 0.8357], ["O", 0.1712, 0.0768, 0.8072], ["O", 0.6317, 0.1793, 0.7431], ["O", 0.1198, 0.7875, 0.0043], ["Nb", 0.4746, 0.4485, 0.1656], ["Nb", 0.0076, 0.0677, 0.1035], ["O", 0.5125, 0.5603, 0.0612], ["Nb", 0.789, 0.1618, 0.7315], ["O", 0.786, 0.355, 0.1088], ["O", 0.7412, 0.0582, 0.6285], ["O", 0.0046, 0.1086, 0.6603], ["O", 0.1551, 0.6387, 0.1872], ["O", 0.6021, 0.1737, 0.4895], ["O", 0.8594, 0.5417, 0.2952], ["O", 0.1014, 0.4702, 0.676]]}, "run_times": ["r²SCAN and HSE06 on the channel's crystal in our DFT code (8 atoms): 46 s on 16 vCPUs (Intel Xeon).", "melt and quench of the insulator on the channel with PET-MAD, 10 runs (231 atoms): 1,111 to 4,476 s each on 16 vCPUs (AMD EPYC).", "r²SCAN relaxation of the stack in our DFT code, 10 runs (231 atoms): 419 to 980 s each on 16 vCPUs (AMD EPYC, Intel Xeon).", "melt, quench and vibrations of the glass with PET-MAD, on its energy's gradient, 6 runs (100 atoms): 3,524 to 3,792 s each on 4 vCPUs (AMD EPYC).", "r²SCAN relaxation of the glass in our DFT code, 6 runs (100 atoms): 214 to 524 s each on 16 vCPUs (AMD EPYC, Intel Xeon).", "levels of the glass in our DFT code, once with HSE06 and twice with dielectric-dependent PBE0, 6 runs (100 atoms): 259 to 1,019 s each on 16 vCPUs (AMD EPYC, Intel Xeon)."]}